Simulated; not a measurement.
{"formula": "FeVSe3", "space_group": "P2_1", "property": "relaxed structure and formation energy", "method": {"name": "r²SCAN+rVV10", "program": "dft", "known_error": "On layered crystals in our tests, it missed measured formation enthalpies by 0.08 eV per atom and volumes by 1.9% on average. Its competing phases and elements may have used any of our builds. Put on one zero, their energies agreed within 0.13 meV per atom in nine of ten, but about one magnetic run in fifty ended in another state."}, "notes": ["The hull is built from a list of measured and predicted phases of these elements, in the same method. Most of those were relaxed by a learned potential and then loosely by DFT, which in a few left the potential's cell as it was.", "In our tests the cohesive energies of 22 transition metals missed by 0.4 eV per atom on average, and a compound carries its elements' errors in proportion.", "A label such as Se1 counts that element's sites, in the structure's order.", "The formation energy is relative to ferromagnetic bcc Fe, bcc V and trigonal Se.", "Our list of phases has no other structure of this formula, so none was compared.", "Its gap is called direct or indirect in the zone of the magnetic cell, which is twice as large as the crystal's primitive cell and folds its bands.", "r²SCAN's large moments can open a gap in a chalcogenide or pnictide of Fe, Co or Ni that is really a metal, as FeSe is, though a real gap may also be over twice as wide.", "r²SCAN+rVV10 can choose the wrong magnetic order, or give one to a crystal that really has none."], "values": {"formation_energy_eV_per_atom": -0.625, "energy_above_hull_meV_per_atom": 71, "cohesive_energy_eV_per_atom": 4.22, "band_gap_eV": 0.45, "gap_is_direct": true, "least_direct_gap_eV": 0.45, "density_g_per_cm3": 5.33, "volume_Å3_per_atom": 21.4, "magnetic_order": "antiferromagnetic", "kind_of_order_is_decided_in_this_method": true, "net_moment_μB_per_formula_unit": 0.0, "dimensions_of_bonding": 2, "is_polar": true, "nearest_neighbours_Å": {"Fe–Se": 2.34, "V–Se": 2.46}, "neighbours": {"Fe": "4 Se (1 at 2.34, 1 at 2.35 and 2 at 2.36 Å) and 2 V at 2.94 and 3.13 Å [FeSe₄ tetrahedron, angles 103 to 116°]", "V": "6 Se at 2.46 to 2.69 Å and 2 Fe at 2.94 and 3.13 Å [VSe₆ octahedron, angles 85 to 100°]", "Se1": "1 Fe at 2.34 Å and 2 V at 2.46 and 2.58 Å", "Se2": "1 Fe at 2.36 Å and 3 V (1 at 2.56, 1 at 2.57 and 1 at 2.69 Å)", "Se3": "2 Fe at 2.35 and 2.36 Å and 1 V at 2.50 Å"}, "shortest_distances_of_other_pairs_Å": {"Fe–Fe": 3.68, "V–V": 3.68}, "lowest_mixture_of_other_formulas": [{"formula": "V5Se8", "space_group": "C2/m", "share_of_atoms": 0.52, "formation_energy_eV_per_atom": -0.987, "structure_is_from": "the Materials Project"}, {"formula": "Fe4Se5", "space_group": "P4/n", "share_of_atoms": 0.36, "formation_energy_eV_per_atom": -0.396, "structure_is_from": "our own calculations"}, {"formula": "FeSe2", "space_group": "Pnnm", "share_of_atoms": 0.12, "formation_energy_eV_per_atom": -0.341, "structure_is_from": "the Materials Project"}], "energy_above_that_mixture_meV_per_atom": 71}, "structure": {"cell": {"a": 3.679, "b": 5.993, "c": 9.835, "beta": 99.27}, "sites": [["Fe", "2a", 0.1072, 0, 0.2372], ["V", "2a", 0.3094, 0.8736, 0.6708], ["Se", "2a", 0.1247, 0.6095, 0.2279], ["Se", "2a", 0.2433, 0.1615, 0.4585], ["Se", "2a", 0.4442, 0.6446, 0.885]], "relaxed_in": "r²SCAN+rVV10", "before_relaxation": {"source": "a calculated one from the Alexandria database", "space_group": "Ama2", "cell": {"a": 3.4, "b": 22.499, "c": 5.848}, "sites": [["Fe", "4b", 0.25, 0.1342, 0], ["V", "4b", 0.25, 0.3275, 0.1695], ["Se", "4b", 0.25, 0.1326, 0.3942], ["Se", "4b", 0.25, 0.2322, 0.8769], ["Se", "4b", 0.25, 0.4258, 0.3559]]}}, "notes_on_the_results": {"notes": ["A learned potential took the first steps in at least one of the crystal's relaxations, and DFT finished the one that gave this structure. No distortion of lower symmetry was looked for, except any that an order of spins or orbitals brings, so the crystal may be unstable against one.", "The crystal's relaxation began in space group Ama2 with 10 atoms in the primitive cell, and didn't keep that symmetry.", "Through its 4 Se, Fe shares edges with 2 V, and corners with 2 Fe (Fe–Se–Fe 103°) and 3 V. Through its 6 Se, V shares edges with 2 Fe and 2 V, and corners with 3 Fe and 4 V (V–Se–V 132 to 136°).", "The strongest bonds, judged by their lengths, form layers, and the shortest contact between those is Se–Se at 3.74 Å."]}, "run_times": {"relaxation_and_ground_state": ["The learned potential PET-OMat, first guess at the structure, which DFT may not use (10 atoms): 6 s on 4 vCPUs (AMD EPYC).", "r²SCAN+rVV10 single point, 2 runs (10 atoms, 40 k-points, spin-polarised): 4.6 to 14 min each on 4 vCPUs (Intel Xeon).", "r²SCAN+rVV10 single point, 2 runs (10 atoms, spin-polarised, light settings): 39 s (192 k-points) and 93 s (240 k-points) on 16 vCPUs.", "r²SCAN+rVV10 relaxation, 18 runs (spin-polarised): from 19 s (10 atoms, 64 k-points, 6 steps) to 4.1 min (20 atoms, 245 k-points, 2 steps) on 16 vCPUs, summing to 31 min.", "r²SCAN+rVV10 single point (10 atoms, 192 k-points, light settings): 47 s on 4 vCPUs (Intel Xeon).", "r²SCAN+rVV10 single point, 36 runs (spin-polarised, light settings): from 8 s (10 atoms, 192 k-points) to 2.1 min (20 atoms, 120 k-points) on 16 vCPUs, summing to 23 min.", "r²SCAN+rVV10 single point, 37 runs (spin-polarised): from 34 s (20 atoms, 32 k-points, light settings) to 5.9 min (20 atoms, 48 k-points, light settings) on 4 vCPUs (Intel Xeon), summing to 87 min.", "r²SCAN+rVV10 relaxation, 7 runs (20 atoms, spin-polarised): from 59 s (48 k-points, 2 steps) to 7.0 min (90 k-points, 2 steps) on 16 vCPUs (Intel Xeon), summing to 18 min.", "r²SCAN+rVV10 single point with band energies, 3 runs (20 atoms, 96 k-points, spin-polarised): from 2.3 min (bands at 90 k-points) to 3.0 min (bands at 180 k-points) on 16 vCPUs (Intel Xeon), summing to 7.9 min.", "Together these used 29 vCPU-hours."]}}